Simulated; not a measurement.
{"material": "amorphous SiO₂/largely crystalline HfO₂ with an oxide layer of 75% V and 25% Sc", "family": "dipole layers between amorphous silica and largely crystalline hafnia", "design": {"dopant": "V", "codopant": "Sc", "share": 25}, "added_cations_1e14_per_cm2": {"Sc": 1.81, "V": 5.44}, "method": "Learned potentials made this structure. NEP89 quenched the two films, and PET-MAD relaxed them, and then, with every mass set to 25 u, melted the middle of the stack at 5000 K, held it at 3200 K for 4.5 ps, cooled it to 1400 K in 9 ps and then to 100 K, and relaxed it. r²SCAN at 500 eV (PAW, Γ point, dipole correction) then relaxed it for up to 12 steps, towards 0.12 eV/Å. Atoms tagged 0 stayed where the potentials put them, and those tagged 2 moved as one body. The undoped stacks' and crystalline oxides' values were calculated beforehand in the DFT code, with the same PAW files. A threshold shift is the vacuum step of a blank, which is the same stack with a layer of HfO₂, less this stack's.", "check_against_measurements": "This method missed its check: for six elements, differences between mean shifts were 0.32 V off, where 0.25 was allowed and predicting no change gives 0.44. That supports a large change's direction, and not its size. The other quantities are unchecked. Measured with Sc alone, in other stacks: −0.05 V for a whole film of its oxide, with fixed charge taken out (Adachi et al., ECS Transactions 11(4), 157, 2007). No measured shift was compared for V.", "limits": "There is no silicon channel, gate metal or fixed charge, and the layer was put at the interface by hand. The potentials have no explicit long-range electrostatics. PET-MAD's energies favour large dipoles more than r²SCAN's do, so it probably exaggerates differences between layers. The slab's free faces can set its gap. The melt's height is fixed by an assumed volume for each oxide, which the added thickness mostly repeats.", "note": "This is one small glass. Its step scatters from glass to glass by 0.6 to 1.2 V, depending on the layer, so only the mean of many is a prediction. A state's shares are as the DFT code divides it among the atoms, and another division would give other shares.", "zero_of_the_shifts": "The blank only adds HfO₂ to HfO₂, which should shift nothing, yet its vacuum step lies 0.26 ± 0.05 V from that of the stack with no layer, for an unknown cause. So the zero of these shifts is unsure by about that much, and those from the blank were mostly more negative than the measured ones. This layer's mean shift is negative from the blank and positive from the stack with no layer, so the calculation doesn't show which way it moves a threshold.", "threshold_shift_of_all_cells_V": {"mean": -0.127, "standard_error": 0.072, "cells": 121, "mean_from_the_stack_with_no_layer": 0.141}, "r2SCAN": {"vacuum_step_hafnia_less_silica_eV": -1.961, "slab_gap_eV": 2.131, "highest_filled_state_shares": {"Si": 0.0, "O": 0.95, "Hf": 0.05, "V": 0.0, "Sc": 0.0}, "lowest_empty_state_shares": {"Si": 0.0, "O": 0.25, "Hf": 0.02, "V": 0.71, "Sc": 0.01}, "threshold_shift_V": -0.441, "largest_force_left_eV_per_angstrom": 0.107, "dopants": {"Sc": {"effective_coordination_number": 4.63, "oxygen_bond_angstrom": 2.095, "share_of_its_oxygens_on_Si": 0.0, "share_of_its_oxygens_on_Hf": 0.91}, "V": {"effective_coordination_number": 3.96, "oxygen_bond_angstrom": 1.729, "share_of_its_oxygens_on_Si": 0.04, "share_of_its_oxygens_on_Hf": 0.88}}, "Si_O_Si_bridges": 46, "oxygens_on_one_Si": 4, "O_O_bonds": 0}, "structure_from_the_learned_potentials": {"cell_angstrom": [10.5, 10.5, 30.0], "elements": "Si O O O O O Si Si Si O O Si O O O O Si O Si O O Si Si O O O Si O O Si O O Si Si O Si O Si O O Si Si Si O O O O O Si O O O O O O O O O Si O O O Si O Si O Si O O O Si O Hf Hf Hf O O O O O O O O O O O O Hf Hf Hf O O Hf Hf Hf O Hf Hf O Hf Hf O O O O O Hf O O O Hf Hf O Hf O O O Hf O Hf O O O O O O O O Hf O O O O O O Hf Hf Hf O Hf O O O O V O O Sc O O O O O O Sc V V V O O O V O O O O O V O O", "tags": "11100010111010010101100000010100011110001100100101010010101101101001010122221122211221111112112221212121112211112111221221111222221221212221112211111111111111111111111111", "positions_angstrom": [[9.417, 5.645, 11.335], [9.06, 5.039, 9.9], [4.058, 10.218, 9.689], [1.648, 9.165, 5.737], [3.771, 7.743, 5.359], [7.476, 1.032, 6.0], [2.888, 2.143, 12.367], [8.667, 5.42, 8.413], [4.617, 6.019, 12.291], [1.796, 0.929, 12.278], [6.619, 3.422, 10.899], [5.131, 8.196, 6.146], [10.13, 9.593, 12.383], [7.151, 5.95, 8.293], [3.136, 3.356, 7.302], [5.552, 4.781, 12.696], [9.757, 3.975, 6.391], [8.354, 4.871, 12.344], [4.71, 3.02, 7.274], [4.118, 2.282, 11.3], [1.896, 4.269, 9.553], [0.182, 9.459, 6.353], [2.316, 7.725, 6.055], [6.136, 0.165, 8.022], [9.752, 8.157, 6.016], [8.655, 4.036, 7.579], [6.038, 0.501, 6.462], [1.987, 9.204, 11.186], [9.465, 2.635, 5.585], [1.927, 4.703, 11.143], [4.958, 1.707, 6.336], [1.26, 6.576, 5.636], [10.224, 6.617, 6.201], [3.539, 9.115, 10.772], [6.89, 2.916, 13.578], [5.471, 2.417, 10.367], [9.551, 7.512, 13.741], [5.891, 5.716, 7.304], [1.317, 1.88, 8.604], [0.708, 3.971, 7.108], [5.698, 10.284, 9.492], [6.939, 4.021, 12.38], [0.189, 0.71, 8.762], [9.818, 6.382, 7.772], [7.474, 8.794, 12.472], [0.458, 9.828, 7.929], [9.933, 0.17, 5.637], [6.199, 0.983, 10.442], [9.016, 1.282, 6.353], [1.966, 3.439, 12.156], [6.062, 6.858, 6.13], [0.059, 0.413, 10.315], [9.345, 1.273, 7.974], [4.539, 5.926, 8.196], [3.602, 7.686, 10.005], [2.402, 7.455, 7.665], [9.163, 7.253, 11.25], [9.585, 5.311, 5.462], [0.855, 10.298, 11.585], [3.312, 5.516, 11.426], [4.741, 8.423, 7.717], [4.685, 9.163, 11.959], [9.065, 8.34, 12.464], [5.104, 2.772, 8.819], [6.15, 8.459, 11.569], [5.697, 9.625, 5.64], [1.774, 3.389, 8.173], [0.518, 5.427, 11.552], [5.662, 4.224, 6.704], [9.127, 10.281, 16.651], [3.788, 7.325, 8.472], [6.435, 8.949, 10.039], [4.237, 4.549, 24.201], [7.737, 9.801, 24.219], [5.986, 1.884, 23.104], [7.737, 0.769, 22.827], [2.192, 7.146, 21.106], [8.009, 7.512, 18.68], [5.988, 8.507, 24.588], [4.238, 3.296, 22.616], [7.74, 8.55, 22.634], [2.613, 4.491, 19.92], [8.99, 9.769, 20.419], [5.984, 5.696, 24.634], [5.983, 0.45, 24.64], [2.498, 9.506, 17.609], [6.051, 2.045, 20.97], [10.414, 6.831, 15.325], [2.692, 0.649, 19.265], [4.431, 8.677, 20.466], [5.94, 7.223, 20.99], [4.237, 0.768, 22.819], [5.458, 2.634, 14.923], [8.052, 3.847, 20.574], [4.236, 9.803, 24.216], [0.736, 0.77, 22.82], [0.736, 4.55, 24.207], [7.539, 0.699, 20.288], [4.239, 8.548, 22.633], [2.417, 3.754, 17.943], [7.735, 4.548, 24.205], [4.554, 4.321, 15.074], [2.486, 0.453, 24.637], [5.971, 4.307, 19.661], [2.122, 5.856, 17.253], [1.824, 1.582, 17.482], [2.488, 7.138, 23.114], [9.483, 3.257, 24.58], [8.946, 2.098, 20.778], [3.548, 2.018, 13.879], [4.205, 3.282, 20.493], [0.643, 8.861, 20.495], [9.49, 8.509, 24.59], [7.788, 8.108, 20.557], [7.396, 1.046, 18.348], [6.239, 3.175, 16.828], [7.737, 6.024, 22.821], [9.486, 1.887, 23.108], [6.325, 9.618, 20.544], [9.488, 7.14, 23.115], [2.488, 5.697, 24.634], [4.459, 10.171, 18.957], [3.806, 2.431, 18.73], [9.685, 7.379, 21.024], [2.776, 1.861, 20.946], [2.488, 3.257, 24.572], [0.732, 3.296, 22.623], [9.488, 0.452, 24.641], [2.487, 1.886, 23.103], [7.736, 3.297, 22.619], [3.6, 7.719, 16.291], [9.486, 5.697, 24.635], [0.738, 6.021, 22.82], [1.337, 0.608, 15.222], [0.737, 8.547, 22.633], [0.651, 10.202, 17.025], [0.736, 9.804, 24.215], [5.987, 7.139, 23.113], [5.985, 3.255, 24.574], [3.36, 5.943, 15.26], [6.493, 5.913, 17.034], [8.46, 7.537, 16.027], [4.238, 6.022, 22.816], [2.487, 8.509, 24.587], [8.034, 1.07, 16.748], [3.731, 7.502, 18.899], [8.187, 4.141, 18.461], [0.954, 5.675, 20.535], [0.406, 3.92, 18.36], [4.118, 1.064, 16.087], [2.233, 3.378, 15.859], [9.597, 4.873, 20.754], [4.098, 6.745, 13.624], [0.697, 8.294, 16.379], [4.425, 9.609, 16.977], [2.424, 7.498, 17.802], [9.499, 3.927, 17.398], [5.911, 4.49, 17.847], [5.755, 6.9, 11.514], [9.632, 5.154, 16.276], [9.201, 2.423, 16.554], [2.547, 1.713, 15.615], [4.279, 4.731, 17.644], [2.579, 9.636, 20.657], [0.665, 10.412, 19.083], [6.231, 8.801, 16.92], [1.526, 5.99, 14.602], [7.284, 7.495, 17.138], [6.858, 0.979, 15.584], [1.023, 7.551, 18.959]]}, "structure_after_r2SCAN": {"cell_angstrom": [10.5, 10.5, 30.0], "elements": "Si O O O O O Si Si Si O O Si O O O O Si O Si O O Si Si O O O Si O O Si O O Si Si O Si O Si O O Si Si Si O O O O O Si O O O O O O O O O Si O O O Si O Si O Si O O O Si O Hf Hf Hf O O O O O O O O O O O O Hf Hf Hf O O Hf Hf Hf O Hf Hf O Hf Hf O O O O O Hf O O O Hf Hf O Hf O O O Hf O Hf O O O O O O O O Hf O O O O O O Hf Hf Hf O Hf O O O O V O O Sc O O O O O O Sc V V V O O O V O O O O O V O O", "tags": "11100010111010010101100000010100011110001100100101010010101101101001010122221122211221111112112221212121112211112111221221111222221221212221112211111111111111111111111111", "positions_angstrom": [[9.352, 5.628, 11.364], [9.018, 5.05, 9.914], [4.027, 10.218, 9.664], [1.648, 9.165, 5.737], [3.771, 7.743, 5.359], [7.476, 1.032, 6.0], [2.838, 2.135, 12.399], [8.667, 5.42, 8.413], [4.521, 6.037, 12.338], [1.748, 0.919, 12.318], [6.528, 3.416, 10.977], [5.131, 8.196, 6.146], [10.095, 9.579, 12.382], [7.151, 5.95, 8.293], [3.136, 3.356, 7.302], [5.459, 4.808, 12.758], [9.757, 3.975, 6.391], [8.271, 4.872, 12.373], [4.71, 3.02, 7.274], [4.069, 2.245, 11.329], [1.874, 4.266, 9.56], [0.182, 9.459, 6.353], [2.316, 7.725, 6.055], [6.136, 0.165, 8.022], [9.752, 8.157, 6.016], [8.655, 4.036, 7.579], [6.038, 0.501, 6.462], [1.958, 9.22, 11.172], [9.465, 2.635, 5.585], [1.87, 4.696, 11.15], [4.958, 1.707, 6.336], [1.26, 6.576, 5.636], [10.224, 6.617, 6.201], [3.504, 9.126, 10.754], [6.777, 2.973, 13.684], [5.419, 2.406, 10.382], [9.43, 7.569, 13.818], [5.891, 5.716, 7.304], [1.317, 1.88, 8.604], [0.708, 3.971, 7.108], [5.67, 10.28, 9.48], [6.844, 4.038, 12.447], [0.189, 0.71, 8.762], [9.818, 6.382, 7.772], [7.419, 8.823, 12.478], [0.458, 9.828, 7.929], [9.933, 0.17, 5.637], [6.156, 0.975, 10.447], [9.016, 1.282, 6.353], [1.93, 3.435, 12.166], [6.062, 6.858, 6.13], [0.043, 0.421, 10.319], [9.345, 1.273, 7.974], [4.539, 5.926, 8.196], [3.59, 7.69, 10.006], [2.402, 7.455, 7.665], [9.116, 7.239, 11.313], [9.585, 5.311, 5.462], [0.819, 10.295, 11.591], [3.237, 5.535, 11.446], [4.741, 8.423, 7.717], [4.632, 9.2, 11.96], [9.004, 8.353, 12.494], [5.104, 2.772, 8.819], [6.091, 8.478, 11.588], [5.697, 9.625, 5.64], [1.774, 3.389, 8.173], [0.452, 5.389, 11.575], [5.662, 4.224, 6.704], [8.957, 10.31, 16.772], [3.788, 7.325, 8.472], [6.381, 8.939, 10.051], [4.025, 4.564, 24.32], [7.526, 9.816, 24.338], [5.775, 1.9, 23.223], [7.525, 0.784, 22.946], [1.989, 7.144, 21.216], [7.85, 7.51, 18.794], [5.777, 8.522, 24.707], [4.026, 3.311, 22.735], [7.529, 8.566, 22.753], [2.409, 4.5, 20.025], [8.782, 9.775, 20.538], [5.773, 5.711, 24.753], [5.772, 0.465, 24.759], [2.317, 9.505, 17.725], [5.844, 2.054, 21.092], [10.249, 6.862, 15.412], [2.495, 0.655, 19.383], [4.216, 8.68, 20.576], [5.734, 7.232, 21.105], [4.025, 0.784, 22.938], [5.32, 2.688, 14.999], [7.834, 3.853, 20.69], [4.025, 9.818, 24.335], [0.525, 0.785, 22.939], [0.525, 4.565, 24.325], [7.335, 0.701, 20.406], [4.028, 8.563, 22.752], [2.245, 3.769, 18.044], [7.524, 4.564, 24.324], [4.424, 4.369, 15.171], [2.275, 0.468, 24.756], [5.786, 4.309, 19.77], [1.959, 5.864, 17.337], [1.65, 1.576, 17.579], [2.277, 7.154, 23.232], [9.272, 3.272, 24.698], [8.73, 2.109, 20.896], [3.454, 2.04, 13.94], [4.003, 3.288, 20.609], [0.44, 8.865, 20.6], [9.278, 8.524, 24.709], [7.582, 8.116, 20.672], [7.207, 1.077, 18.464], [6.055, 3.208, 16.936], [7.526, 6.039, 22.94], [9.274, 1.902, 23.227], [6.12, 9.62, 20.652], [9.277, 7.155, 23.233], [2.277, 5.712, 24.753], [4.253, 10.177, 19.082], [3.609, 2.436, 18.856], [9.486, 7.383, 21.138], [2.578, 1.874, 21.07], [2.276, 3.272, 24.691], [0.521, 3.312, 22.741], [9.276, 0.467, 24.76], [2.275, 1.901, 23.222], [7.525, 3.312, 22.738], [3.431, 7.736, 16.374], [9.275, 5.712, 24.753], [0.527, 6.037, 22.939], [1.19, 0.613, 15.32], [0.526, 8.562, 22.751], [0.489, 10.223, 17.116], [0.525, 9.819, 24.334], [5.776, 7.154, 23.232], [5.774, 3.27, 24.692], [3.211, 5.993, 15.316], [6.313, 5.959, 17.137], [8.301, 7.599, 16.124], [4.027, 6.037, 22.934], [2.275, 8.524, 24.705], [7.852, 1.086, 16.866], [3.535, 7.525, 18.987], [8.009, 4.219, 18.571], [0.737, 5.666, 20.67], [0.227, 3.954, 18.436], [3.942, 1.065, 16.2], [2.114, 3.386, 15.964], [9.384, 4.861, 20.89], [3.958, 6.747, 13.665], [0.542, 8.296, 16.493], [4.239, 9.593, 17.087], [2.22, 7.509, 17.896], [9.308, 3.98, 17.498], [5.741, 4.521, 17.957], [5.678, 6.925, 11.593], [9.442, 5.191, 16.357], [8.988, 2.462, 16.687], [2.408, 1.719, 15.69], [4.106, 4.752, 17.775], [2.368, 9.645, 20.783], [0.468, 10.4, 19.177], [6.072, 8.841, 17.099], [1.365, 6.03, 14.698], [7.131, 7.523, 17.249], [6.688, 1.021, 15.685], [0.832, 7.555, 19.057]]}, "run_times": ["melt and quench of 2 cells with the learned potential PET-MAD, 64 runs (170 atoms): 3,135 to 6,532 s each on 4 vCPUs (AMD EPYC).", "r²SCAN relaxation, 127 runs (170 atoms): 95 to 1,466 s each on 16 vCPUs (AMD EPYC, Intel Xeon).", "HSE06 single point, 4 runs (170 atoms): 606 to 835 s each on 16 vCPUs (AMD EPYC)."]}